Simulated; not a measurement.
{"formula": "EuHg2In", "space_group": "Fm-3m", "property": "Bader charges", "method": {"name": "r²SCAN, with Bader's analysis of the density", "program": "our DFT code", "known_error": "In our tests on over 100 crystals, our DFT code's and VASP's mean charges of an element differed by 0.01 e in the median, and by about 0.3 e at most, in perchlorates, where our DFT code's match a calculation with all the electrons."}, "notes": ["A Bader charge is not an oxidation state: in a salt it's usually smaller, and in an alloy it also counts how the atoms share the space.", "Our own script averages the atoms' charges, and gives any maximum of the density on a bond between two like atoms of a non-metal or metalloid to those atoms.", "Electrons between the atoms, as in an electride, count as an atom's unless the density has a maximum there.", "The values leave out spin–orbit coupling.", "The remaining notes are on the crystal's structure and ground state.", "r²SCAN puts Eu's filled 4f levels too high, which narrows the gap of a compound of divalent Eu or closes it, and its volume can be 5% too small.", "r²SCAN can choose the wrong magnetic order in a metal."], "values": {"mean_charges_e": {"Eu": 1.32, "Hg": -0.69, "In": 0.07}, "mean_basin_volumes_Å3": {"Eu": 19.8, "Hg": 28.2, "In": 24.9}}, "structure": {"cell": {"a": 7.392}, "sites": [["Eu", "4a", 0, 0, 0], ["Hg", "8c", 0.25, 0.25, 0.25], ["In", "4b", 0.5, 0.5, 0.5]], "relaxed_in": "r²SCAN", "starting_structure": "a calculated one from the Materials Project"}, "ground_state": {"method": "r²SCAN", "program": "our DFT code", "energy_above_hull_meV_per_atom": 0, "magnetic_order": "antiferromagnetic"}, "run_times": {"this_property": ["Our DFT code, r²SCAN single point with Bader charges (8 atoms, 1,372 k-points, spin-polarised): 62 s on 16 vCPUs (Intel Xeon)."]}}